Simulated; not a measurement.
{"material": "amorphous Hf₆₀Y₁₆Zr₁₆Mg₈ oxide", "nominal_atomic_percent": {"Hf": 21.13, "Mg": 2.82, "O": 64.79, "Y": 5.63, "Zr": 5.63}, "how_its_cells_were_made": "The learned potential PET-MAD-S 1.6 cooled 6 melts of about 100 atoms (starting temperature 4200 to 4500 K) at 92 to 99 K/ps, with its pressure corrected to DFT's, to 45% of their starting temperature, and then to 300 K in a few ps. VASP, in r²SCAN+rVV10 without spin, then relaxed each glass's atoms and volume at 0 K. Springs kept the hot anions from pairing. So fast a quench leaves more disorder than a real glass has, and the composition may really crystallise or unmix.", "cell": "Number 5 of 6. One cell's values scatter about the glass's.", "atoms_in_the_cell": {"Hf": 21, "Mg": 3, "O": 64, "Y": 6, "Zr": 5}, "structure": {"method": "A learned potential's quench, last relaxed in r²SCAN+rVV10 by our DFT code.", "cubic_cell_side_angstrom": 10.698, "positions_angstrom": {"Hf": [[6.51, 9.63, 8.93], [1.46, 10.0, 4.64], [9.46, 6.22, 0.95], [3.48, 10.02, 9.4], [4.91, 4.88, 5.7], [1.19, 8.11, 8.2], [2.94, 4.82, 8.12], [4.38, 9.16, 3.01], [6.47, 2.12, 4.63], [8.29, 3.16, 2.2], [1.71, 1.24, 1.66], [4.09, 6.94, 0.21], [6.37, 6.69, 3.44], [2.16, 4.4, 1.0], [9.93, 1.74, 4.47], [8.37, 1.81, 7.56], [6.24, 4.16, 9.5], [9.57, 9.69, 6.73], [10.31, 3.73, 9.86], [1.14, 1.34, 7.82], [5.05, 3.83, 2.11]], "Mg": [[7.04, 8.19, 0.91], [7.85, 4.59, 6.06], [0.13, 4.51, 3.63]], "O": [[9.49, 5.75, 2.88], [9.89, 5.31, 8.76], [7.46, 9.89, 0.1], [1.08, 1.23, 3.67], [0.4, 5.19, 0.44], [9.81, 8.18, 8.19], [8.33, 10.47, 8.29], [6.73, 7.97, 7.88], [4.54, 3.7, 8.64], [9.19, 3.47, 6.95], [5.84, 10.37, 2.36], [8.07, 7.0, 10.39], [2.62, 10.57, 0.46], [7.94, 7.91, 2.81], [3.28, 3.69, 6.35], [5.75, 8.6, 4.42], [9.22, 6.06, 6.28], [4.76, 1.22, 5.24], [1.17, 3.52, 8.19], [5.22, 0.4, 9.95], [1.19, 2.69, 0.26], [8.25, 1.63, 0.74], [2.98, 8.87, 7.73], [6.72, 4.97, 2.41], [10.2, 2.91, 2.64], [0.83, 6.02, 5.0], [3.91, 5.34, 1.56], [8.3, 1.16, 3.38], [10.42, 7.96, 0.66], [2.79, 10.45, 2.97], [0.65, 10.28, 8.73], [5.64, 2.96, 0.39], [0.19, 10.62, 1.33], [10.03, 10.26, 4.58], [5.41, 7.65, 1.84], [2.99, 1.12, 8.53], [2.99, 7.83, 1.99], [6.33, 2.26, 2.58], [8.37, 8.62, 5.64], [0.49, 3.37, 5.21], [0.85, 8.29, 3.33], [8.21, 3.41, 4.36], [5.57, 5.84, 10.25], [3.12, 8.62, 4.74], [5.18, 10.2, 7.58], [8.67, 4.24, 0.36], [4.17, 6.14, 7.11], [0.65, 8.78, 6.22], [7.57, 0.89, 5.88], [1.71, 5.16, 2.76], [7.21, 5.09, 8.01], [1.46, 6.2, 7.63], [2.25, 8.2, 10.1], [6.83, 2.23, 8.7], [4.77, 3.59, 4.1], [4.29, 6.24, 4.22], [1.99, 0.73, 6.04], [4.96, 8.57, 9.97], [9.89, 1.87, 9.1], [10.14, 1.02, 6.59], [6.63, 5.91, 5.24], [2.81, 5.45, 10.04], [3.09, 2.76, 2.13], [6.22, 3.35, 6.24]], "Y": [[9.77, 7.34, 4.47], [7.66, 9.86, 3.97], [4.73, 8.27, 6.49], [9.49, 0.03, 10.33], [4.87, 1.75, 7.51], [2.88, 2.33, 4.64]], "Zr": [[6.36, 0.98, 0.83], [2.32, 6.78, 3.83], [1.33, 8.89, 1.24], [0.07, 4.84, 6.71], [8.32, 6.71, 8.32]]}}, "density": {"method": "The volume that VASP's r²SCAN+rVV10 gave after the learned potential's quench.", "known_error": "It was 4% from the measured density (root mean square) in 45 oxide glasses and dense films.", "g_per_cm3": 7.91}, "thermal_conductivity": {"method": "Calculated by the harmonic theory of Allen and Feldman, in r²SCAN+rVV10 without spin, by our plane-wave PAW DFT code. That relaxed the cell's atoms again at its volume, to 0.003 eV/Å, and found its force constants by perturbation theory, at 500 eV and Γ. They were interpolated to 4×4×4 wavevectors, with the long-ranged forces of the Born charges. A mode's diffusivity sums its couplings to the others by the heat flux, and we gave that sum's delta function a Gaussian's standard deviation of 1.2 meV, which is four spacings of the lower half of the modes. The modes have Bose–Einstein statistics, and the structure is frozen at every temperature. Anharmonicity, the long free paths of sound waves, any electrons' heat and a film's interfaces are left out.", "known_error": "It usually reads low, and it failed its check on films. For about 55 bulk oxide glasses at room temperature, it gave a median 0.8 of the measured value, and 0.65 to 1.1 for eight in ten. About a quarter of those were measured as diffusivities, which we multiplied by our own heat capacities. For 19 oxide and nitride films the median was 0.8 too, but that range was 0.5 to 1.6, and it predicted the changes between one laboratory's films no better than assuming none. In–Zn and In–Ga–Zn oxides read 0.45 to 0.75, and no oxide of Hf or Zr could be checked. Other temperatures are nearly unchecked, and the cold values can be much lower still, as Si₃N₄'s was at 100 K.", "at_300_k_w_per_m_k": 0.882, "along_x_y_and_z_at_300_k_w_per_m_k": [0.88, 0.919, 0.848], "by_temperature_w_per_m_k": {"100 K": 0.435, "150 K": 0.605, "200 K": 0.731, "250 K": 0.82, "300 K": 0.882, "400 K": 0.959, "500 K": 1.0, "600 K": 1.03}}, "dielectric_response": {"method": "Perturbation theory in r²SCAN+rVV10 by our DFT code, on a shifted 2×2×2 mesh, with the ions' part from the harmonic modes at Γ. One soft mode can dominate that part in a cell.", "known_error": "These weren't themselves checked against measurements. In 356 oxide cells both constants were a median 2% above those of a method in VASP, whose static constant erred by about 25% against measured oxides. That one was 1.6 to 1.8 times too high for five of nine films with much La or Zr, and only 0.4 to 0.6 of the four highest measured constants, those of Nb₂O₅, SrTa₂O₆, LaLuO₃ and a bismuth borate.", "electronic_dielectric_constant": 4.31, "static_dielectric_constant": 22.0, "mean_born_charges_e": {"Hf": 4.94, "Mg": 2.09, "O": -2.49, "Y": 3.94, "Zr": 5.13}}, "run_times": ["r²SCAN+rVV10 relaxation, perturbation theory with a field and Allen–Feldman sums in our DFT code (99 atoms): 778 s on 16 vCPUs (AMD EPYC)."]}